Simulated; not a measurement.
{"formula": "BiF5", "space_group": "I4/m", "property": "point defect", "of": {"defect": "interstitial F"}, "method": {"name": "r²SCAN+rVV10 supercell at one k-point, searched from several starting structures in PBEsol, corrected for its size, and set against HSE06's band edges", "program": "VASP 6.6.1, with our DFT code for the band edges and the permittivity, and pydefect 0.10.1 for the correction", "known_error": "This sort of defect wasn't checked systematically, but donors' levels deeper than 0.1 eV were 0.4 eV from measured ones on average, and anion vacancies' 0.6 eV, and localised holes were up to 0.8 eV too deep; formation energies were 0.5 eV off for Schottky and Frenkel pairs, nearly all in halides, and a like calculation of neutral oxygen vacancies was 0.8 eV off."}, "notes": ["Charges from +1 to −1 were calculated, in a supercell of 60 atoms whose images lie 9.9 Å apart. There, at one mean-value k-point, away from Γ, VASP relaxed eleven defect structures with PBEsol, and then, with r²SCAN+rVV10, the best at each charge that the defect held. A relaxation stops, often at its first step in the second functional, once it is predicted to gain under 4 meV more in the first or 8 meV in the second, and that gain is counted. One that runs out of steps may have up to 50 meV left. The size correction (after Kumagai and Oba) uses a static permittivity of 4.3 to 12.9 by axis.", "Only its likeliest places were calculated, so a lower one may have been missed. Only the nearest neighbours are listed, so longer bonds may be left out. In such a compound of Bi, HSE06's gap may be too wide as well as too narrow, and the levels' depths err with it. The edges' error also passes into the formation energies of charged states, and of those with a shallow or localised carrier.", "The remaining notes are on the crystal's structure and ground state.", "The gap of a halide in r²SCAN+rVV10 is typically 25 to 35% too narrow, by our tests."], "caution": "Some of these results are doubtful; see the notes after them.", "values": {"host_band_gap_eV": 4.11, "stable_charges": [1, 0, -1], "transition_levels": [{"charges": "+1/0", "above_valence_band_eV": null, "below_conduction_band_eV": null}, {"charges": "0/-1", "above_valence_band_eV": 2.35, "below_conduction_band_eV": 1.76, "kind": "hole localised at the defect"}], "formation_energy_with_fermi_level_at_valence_band_top_eV": {"+1": -0.25, "0": 1.32, "-1": 3.68}, "formation_energy_with_fermi_level_in_mid_gap_eV": 1.32, "growth_for_these_energies": {"chemical_potentials_from_elements_at_0_K_eV": {"F": -0.6}, "in_equilibrium_with": ["solid BiF₃ from the Materials Project"]}, "unpaired_electrons": {"+1": 0, "0": 1, "-1": 0}, "capture_of_a_carrier": {"charge_before": 0, "captures": "electron", "zero_phonon_line_eV": 1.76, "relaxation_energy_eV": 1.55, "mean_phonon_energy_meV": 47, "huang_rhys_factor": 33.1, "classical_barrier_to_nonradiative_capture_eV": 0.01, "emission_peak_if_radiative_eV": null, "emission_width_at_300_K_eV": null}}, "structure": {"cell": {"a": 6.29, "c": 4.26}, "sites": [["Bi", "2a", 0, 0, 0], ["F", "2b", 0, 0, 0.5], ["F", "8h", 0.1019, 0.2955, 0]], "relaxed_in": "r²SCAN+rVV10", "starting_structure": "a measured one from the Crystallography Open Database"}, "ground_state": {"method": "r²SCAN+rVV10", "program": "our DFT code", "energy_above_hull_meV_per_atom": 0, "magnetic_order": "none"}, "notes_on_the_results": {"notes": ["Aligned by the mean electrostatic potential, HSE06's valence-band top lies 1.08 eV below r²SCAN+rVV10's, and its conduction-band bottom 0.39 eV above r²SCAN+rVV10's, whose gap is 2.65 eV with the supercell's settings. These values leave out spin–orbit coupling, which widens the ground state's gap by 0.04 eV. Unless it is said below, a deep level stays put while those edges move, so its depth changes by that edge's shift.", "The level (+1/0) isn't settled, since if the localised hole comes out too deep, it comes out too near the valence band. The crossing (+1/−1) doesn't depend on that, and lies 1.96 eV above the valence-band top. At the level (0/−1) the hole is localised on a pair of F that were 2.32 Å apart. Its energy is taken from the orbital that it empties, in the distorted cell with that orbital filled, since r²SCAN would spread it out, and moves with the valence-band top from r²SCAN to HSE06.", "At a charge of −1, it has 2 Bi at 2.19 Å and 5 F at 2.32 to 2.54 Å, and one F atom has moved 1.1 Å away from it. At a charge of +1, it has 2 F at 1.66 to 1.71 Å. At a charge of 0 the defect has the localised hole. It is shared by two F, which close from 2.32 to 2.00 Å and hold 47% of its orbital each.", "By these energies the crystal can't form from F₂ at 1000 K and 1 bar (−1.09 eV for F), so the growth that needs the least of that gas is taken, whether or not it is the best. From its element at 0 K, whatever else that would form, it costs 0.60 eV less.", "At a charge of 0 the defect can capture an electron from the conduction-band bottom, which frees 1.76 eV. The atoms then move, by 4.6 amu^½ Å in mass-weighted distance, and give 1.55 eV to phonons, so the emission peaks at 0.21 eV. Of that relaxation, 0.44 eV is the correction for the cell's size, mostly for the ions' polarisation beyond it. The motion and its forces are only those within the cell. By the forces that set off that motion, the phonons' mean energy is 47 meV, and so the Huang–Rhys factor is 33. That makes the band 0.63 eV wide at half its height in the cold, and 0.75 eV at 300 K. The two states' parabolas cross 0.01 eV up, which is the classical barrier to capture without light. Any error in HSE06's gap passes into these energies. Stiff modes rule the phonons' mean energy, so the Huang–Rhys factor is a lower bound. By these energies so much of what the capture frees goes to phonons that it would hardly give light, so its peak and width are only for information. The electron is taken from its band's edge, though by this method it first traps itself in this crystal, by 0.43 eV, which would lower the zero-phonon line by as much. In our tests in GaN, this method's emission peaks were 0.15 to 0.9 eV too low.", "By this method a hole also traps itself in the perfect crystal, by 1.24 eV, so no more than the rest of its depth binds it to the defect.", "These numbers aren't settled, and are only for information. Counted from the valence-band top, the runs put the level (+1/0) at 1.57 eV.", "With the Fermi level less than 0.25 eV above the valence-band top, or less than 0.44 eV below the conduction-band bottom, its energy is below zero, so it would form until it had pushed the Fermi level back.", "The remaining notes are on the crystal's structure and ground state.", "Its volume ends 8% smaller than in the measured structure from which it began. The calculation leaves out thermal and zero-point expansion.", "Learned potentials relaxed some other structures of this formula and put them higher, and DFT didn't calculate them, so one may still be lower."]}, "run_times": {"this_property": ["Our DFT code, r²SCAN single point, 2 runs (6 atoms): 6 s (108 k-points) and 7 s (500 k-points) on 4 vCPUs (AMD EPYC).", "Our DFT code, r²SCAN single point with band energies, 3 runs (6 atoms): from 6 s (108 k-points, bands at 16 k-points) to 7 s (7×7×7 k-mesh, bands at 4 k-points) on 4 vCPUs (AMD EPYC), summing to 20 s.", "Our DFT code, HSE06 single point with band energies (6 atoms, 6×6×6 k-mesh, bands at 1 k-point): 26 s on 16 vCPUs (AMD EPYC).", "Our DFT code, r²SCAN DFPT Γ-point phonons, permittivity and Born charges with their ground state (6 atoms, 108 k-points, further k-points of its own for the field's response): 26 s on 4 vCPUs (AMD EPYC).", "pydefect, finite-size charge corrections, 23 runs: 2 to 4 s each on 4 vCPUs (AMD EPYC), summing to 70 s.", "Its runs, timed or not, include those on the perfect crystal, and any on an element, but not those behind its hull of competing phases."]}}